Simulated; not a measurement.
{"formula": "Rb2IrF6", "space_group": "P-3m1", "property": "lattice thermal conductivity", "of": {"temperature_K": 300}, "method": {"name": "the phonons' Boltzmann equation with three-phonon, four-phonon and isotope scattering but none by spins, and wave-like tunnelling between branches, on forces from r²SCAN", "program": "The DFT code, phono3py 4.13 and FourPhonon 1.3, with our own scripts for the force constants", "known_error": "Our test against measurement left out runs that failed such a check."}, "notes": ["The forces are those of the antiferromagnetic state that was calculated, at 0 K. Heat that the spins carry is left out, and so is their scattering of phonons. That scattering would lower the lattice's part, above all where the spins are disordered. In our test at 300 K, MnF₂, MnO and MnTe, and NiO and Fe₂O₃ with a U, came out at 0.7 to 1.4 times their measured conductivities, but Cr₂O₃ at 3.4 times.", "Wavevectors q are in the reciprocal axes of the conventional cell.", "The values leave out spin–orbit coupling.", "The remaining notes are on the crystal's structure and ground state.", "With spin–orbit coupling a gap in r²SCAN is usually too narrow, so it needn't be nearer the real one than the gap without.", "The magnetic orders were compared without spin–orbit coupling, which is strong on Ir, and can change which is lowest.", "r²SCAN can choose the wrong magnetic order, or give one to a crystal that really has none."], "caution": "Some of these results are doubtful; see the notes after them.", "structure": {"cell": {"a": 5.952, "c": 4.767}, "sites": [["Rb", "2d", "1/3", "2/3", 0.2887], ["Ir", "1a", 0, 0, 0], ["F", "6i", 0.1581, 0.8419, 0.7756]], "relaxed_in": "r²SCAN", "starting_structure": "a measured one from the Crystallography Open Database"}, "values": {"conductivity_W_per_m_K": null}, "ground_state": {"method": "r²SCAN", "program": "dft", "energy_above_hull_meV_per_atom": 0, "magnetic_order": "antiferromagnetic"}, "notes_on_the_results": {"notes": ["The conductivity isn't settled, since the fitted force constants miss the harmonic forces by 5.3%, where the limit is 5%. That is a failure of the fit, which in a magnet or a metal can come of the electrons changing their state as the atoms move.", "The fitted force constants miss the cubic forces by 32.1%, where the limit is 25%. That is a failure of the fit, which in a magnet or a metal can come of the electrons changing their state as the atoms move. The solution itself came to 1.07 W/(m K), as a mean over directions. That and the figures below may be far off, and count as no values. The force constants were fitted to the forces in 52 randomly displaced supercells, with Born charges found by perturbation theory with PBEsol+U, on the crystal as relaxed in that, with a U of 2.5 eV on Ir.", "By direction, the solution came to 1.19 W/(m K) in the plane of a and b, and 0.83 along c.", "The heat capacity is 2.24 MJ/(m³ K). In displacements as large as classical thermal motion's, the cubic forces are 20% of the harmonic ones. The strongest bonds set that figure, which says little of a loosely held atom. Over all the modes, most of which carry little heat, the phonons' widths are on average 5.2% of their frequencies, and would be 3.1% without four-phonon scattering. Four-phonon collisions make 21% of the scattering of those that carry the heat.", "Half of the heat is carried by phonons below 45 cm⁻¹, and nine tenths below 211, in a spectrum that reaches 594 and whose widest gap runs from 281 to 386. Half is carried by free paths of over 7.6 nm, in modes that hold 1.9% of the heat capacity. Half is carried by phonons that are faster than 1.6 km/s, and half by those that live longer than 4.6 ps. These medians follow whichever modes still carry the heat, so more scattering can raise them.", "By frequency, in steps of 50 cm⁻¹ from zero, the shares of the heat are 61, 26, 1, 1, 3, 1, 0, 0 and 2%, with 4% above 450. By branch, counted from the lowest at each wavevector, the first 6 carry 16, 30, 32, 1, 2 and 3%, and the other 21 together 15%.", "These are the 8 modes with the largest shares of the heat on this mesh of 1,053 wavevectors, each with its number of equivalent wavevectors, its frequency, speed and lifetime, and their joint share: branch 3 at q = (1/9, 0, 0), ×6, 24 cm⁻¹, 3.2 km/s, 15 ps, 5.6%; branch 3 at q = (0, 1/9, 1/13), ×6, 29 cm⁻¹, 3.1 km/s, 9.9 ps, 2.7%; branch 3 at q = (1/9, 1/9, 1/13), ×12, 42 cm⁻¹, 2.8 km/s, 5.7 ps, 2.0%; branch 2 at q = (1/9, 0, 0), ×6, 12 cm⁻¹, 1.7 km/s, 18 ps, 2.0%; branch 3 at q = (1/9, 1/9, 0), ×6, 40 cm⁻¹, 2.9 km/s, 8.4 ps, 1.7%; branch 3 at q = (1/9, 0, 1/13), ×6, 26 cm⁻¹, 2.8 km/s, 6.5 ps, 1.5%; branch 3 at q = (2/9, 0, 0), ×6, 46 cm⁻¹, 2.9 km/s, 7.7 ps, 1.4%; branch 3 at q = (2/9, 1/9, 0), ×12, 57 cm⁻¹, 2.3 km/s, 6.2 ps, 1.4%. The modes nearest Γ also stand for the longer waves that the mesh misses, so their shares, and those of the lowest frequencies, depend on the mesh. The four-phonon rates are sampled at random, so the lifetime and share of a mode that is scattered mostly that way can be far off.", "It would be 41% higher without four-phonon scattering, the same with one isotope of each element, and the same by relaxation times, which treat every collision as resisting the flow. Tunnelling between modes gives 16% of it, or 0.17 W/(m K), which is left out of the shares of the heat above. Our own correction for the longest sound waves, which phono3py's mesh samples poorly, gives 7% of the conductivity. In grains of 100 nm, whose walls scatter every phonon, it is 0.97 W/(m K), or 91% as much. That includes 0.17 W/(m K) of tunnelling, which was calculated again with the walls' scattering added to the modes' widths. Of the heat in those grains, tunnelling aside, half is carried below 46 cm⁻¹ and nine tenths below 225, and the lowest three branches carry 75%. With tunnelling, the conductivity within such a grain is 1.07 W/(m K) along a, 1.07 along b and 0.78 along c. Tunnelling isn't calculated again for the mean values without four-phonon scattering and with one isotope of each element, but is held at 0.17 W/(m K).", "By the fitted force constants, the lowest optical mode at Γ is 75 cm⁻¹, moving the atoms mostly along c, with 100% of its kinetic energy on Rb; and the lowest mode of the waves that double the cell, at M, is 43 cm⁻¹, moving the atoms mostly along c, with 59% of its kinetic energy on Ir and 33% on F. A mode can be low because its atoms are heavy, so these shares needn't show which atom is held most loosely.", "At 300 K its phonons are strongly damped. Heat then also shifts their frequencies, which is left out, and can change the value by a third or more.", "A separate calculation of its harmonic spectrum, by frozen waves, found no imaginary mode at its own wavevectors.", "The remaining notes are on the crystal's structure and ground state.", "Learned potentials relaxed some other structures of this formula and put them higher, and DFT didn't calculate them, so one may still be lower.", "Without a U, the gap in r²SCAN of a compound with moments on an open d shell can be several times too narrow.", "Spin–orbit coupling takes the ground state's largest spin moment from 0.52 to 0.27 μB."]}, "run_times": {"this_property": ["Drawing of randomly displaced supercells: 1 s on 4 vCPUs (AMD EPYC).", "r²SCAN single point, 56 runs (spin-polarised): from 36 s (54 atoms, 2×2×2 k-mesh) to 3.0 min (90 atoms, 12 k-points) on 16 vCPUs, summing to 68 min.", "PBEsol+U single point, 5 runs (18 atoms, spin-polarised): from 9 s (36 k-points, light settings) to 25 s (196 k-points) on 4 vCPUs (AMD EPYC), summing to 65 s.", "PBEsol+U search for the lowest filling of the orbitals, 2 runs (18 atoms, 9 k-points, spin-polarised, light settings): 4 to 27 s each on 4 vCPUs (AMD EPYC).", "PBEsol+U relaxation (18 atoms, 36 k-points, spin-polarised, 6 steps): 19 s on 4 vCPUs (AMD EPYC).", "PBEsol+U single point with band energies, 2 runs (18 atoms, 196 k-points, spin-polarised): 11 s (bands at 9 k-points) and 14 s (bands at 47 k-points) on 16 vCPUs (AMD EPYC).", "PBEsol+U DFPT permittivity and Born charges with their ground state (18 atoms, 108 k-points, further k-points of its own for the field's response, spin-polarised): 43 s on 16 vCPUs (AMD EPYC).", "phono3py and FourPhonon, phonon Boltzmann transport with three-phonon scattering and randomly sampled four-phonon processes, after a fit of force constants to given forces (9 atoms, 1,053 three-phonon q-points): 4.0 min on 16 vCPUs (AMD EPYC).", "Together these used 20 vCPU-hours."]}}